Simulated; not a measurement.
{"formula": "Ba3Sc4O9", "space_group": "R-3m", "property": "point defect", "of": {"defect": "Sm on Sc's site", "site": ["Sc", "6c", 0, 0, 0.1577]}, "method": {"name": "HSE06 supercell at one k-point, with the atoms held where r²SCAN left them after a search in PBEsol, and corrected for its size, with the 4f electrons of Sm held in the core, as many as Sm³⁺ has", "program": "VASP 6.6.1, with our DFT code for the band gap and the permittivities, and pydefect 0.10.1 for the correction", "known_error": "This sort of defect wasn't checked systematically, but donors' levels deeper than 0.1 eV were 0.3 eV from measured ones on average, and anion vacancies' 0.5 eV; any level at which the 4f shell of Sm gains or loses an electron is missing, and so is any charge that needs one."}, "notes": ["An electron that might trap itself beside it wasn't sought.", "The remaining notes are on the crystal's structure and ground state.", "The gap in r²SCAN is typically 20 to 30% too narrow, by our tests."], "caution": "Some of these results are doubtful; see the notes after them.", "values": {"stable_charges": null, "transition_levels": null}, "structure": {"cell": {"a": 5.789, "c": 23.816}, "sites": [["Ba", "3a", 0, 0, 0], ["Ba", "6c", 0, 0, 0.4211], ["Sc", "6c", 0, 0, 0.1577], ["Sc", "6c", 0, 0, 0.2821], ["O", "9e", 0.5, 0, 0], ["O", "18h", 0.1614, 0.8386, 0.7769]], "relaxed_in": "r²SCAN", "starting_structure": "a calculated one, made by putting other elements into a structure from the Materials Project or the Crystallography Open Database and relaxing it with the learned potential PET-OMat"}, "ground_state": {"method": "r²SCAN", "program": "our DFT code", "energy_above_hull_meV_per_atom": 0, "magnetic_order": "none"}, "notes_on_the_results": {"notes": ["Charges from +2 to −4 were calculated, in a supercell of 64 atoms whose images lie 10.4 Å apart. There, at one mean-value k-point, away from Γ, VASP relaxed 24 defect structures with PBEsol, and then, with r²SCAN, the best at each charge that the defect held. A relaxation stops, often at its first step in the second functional, once it is predicted to gain under 4 meV more in the first or 8 meV in the second, and that gain is counted. One that runs out of steps may have up to 50 meV left. The size correction (after Kumagai and Oba) uses a static permittivity of 24 to 31 by axis. Of two sites it is on the one that is lowest at a charge of 0, by 0.98 eV in PBEsol. Its other charges were started only there, and on another site its levels may differ.", "VASP then ran HSE06 on five of the defect's structures and on the perfect cell, with the atoms held. Those are the states that were stable in r²SCAN or might become so, and the hybrid hasn't tested any other charge. The valence-band top is the perfect cell's highest level, moved by r²SCAN's step from its k-point to the true top, and the gap of 5.0 eV is HSE06's by our DFT code.", "Its levels in HSE06 aren't settled, since the study in r²SCAN, with self-interaction taken out, traps a hole on it, and the hybrid binds it less than that study does, and by under 0.6 eV if at all, on a structure from that study.", "Counting from the valence-band top, the study from r²SCAN's energies, in the same gap, has (+1/0) at 0.46 eV; (0/−1) at 4.49 eV; (−1/−2) at 4.74 eV. That study's energy at a charge of +1 isn't plain r²SCAN's, whose self-interaction tends to spread a carrier. The trapped hole's energy is taken from its orbital, as calculated in the same structure without that carrier. Not all of that study's levels are settled.", "These further numbers aren't settled. By HSE06's own states, at +1, 0, −1, −2 and −3, (+1/0) lies 0.25 eV above the valence-band top, (0/−1) lies 0.39 eV below the conduction-band bottom and (−1/−2) lies 0.13 eV below the conduction-band bottom."]}, "run_times": {"this_property": ["Our DFT code, r²SCAN single point (16 atoms, 49 k-points): 5 s on 4 vCPUs (AMD EPYC).", "Our DFT code, HSE06 single point with band energies (16 atoms, 25 k-points, bands at 4 k-points): 52 s on 16 vCPUs (AMD EPYC).", "Our DFT code, r²SCAN single point with band energies (16 atoms, 108 k-points, bands at 4 k-points): 9 s on 4 vCPUs (AMD EPYC).", "Our DFT code, r²SCAN DFPT Γ-point phonons, permittivity and Born charges with their ground state (16 atoms, 49 k-points, further k-points of its own for the field's response): 27 s on 16 vCPUs (AMD EPYC).", "pydefect, finite-size charge corrections, 34 runs: 2 to 5 s each on 4 vCPUs, summing to 80 s.", "Its runs, timed or not, include those on the perfect crystal, and the semilocal search for the defect's structures."]}}